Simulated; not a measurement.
{"material": "amorphous SiO₂/largely crystalline HfO₂ with an oxide layer of 75% Sc and 25% In", "family": "dipole layers between amorphous silica and largely crystalline hafnia", "design": {"dopant": "Sc", "codopant": "In", "share": 25}, "added_cations_1e14_per_cm2": {"In": 1.81, "Sc": 5.44}, "method": "Learned potentials made this structure. NEP89 quenched the two films, and PET-MAD relaxed them, and then, with every mass set to 25 u, melted the middle of the stack at 5000 K, held it at 3200 K for 4.5 ps, cooled it to 1400 K in 9 ps and then to 100 K, and relaxed it. r²SCAN at 500 eV (PAW, Γ point, dipole correction) then relaxed it for up to 12 steps, towards 0.12 eV/Å. Atoms tagged 0 stayed where the potentials put them, and those tagged 2 moved as one body. The undoped stacks' and crystalline oxides' values were calculated beforehand in the DFT code, with the same PAW files. A threshold shift is the vacuum step of a blank, which is the same stack with a layer of HfO₂, less this stack's.", "check_against_measurements": "This method missed its check: for six elements, differences between mean shifts were 0.32 V off, where 0.25 was allowed and predicting no change gives 0.44. That supports a large change's direction, and not its size. The other quantities are unchecked. No measured shift was compared for In. Measured with Sc alone, in other stacks: −0.05 V for a whole film of its oxide, with fixed charge taken out (Adachi et al., ECS Transactions 11(4), 157, 2007).", "limits": "There is no silicon channel, gate metal or fixed charge, and the layer was put at the interface by hand. The potentials have no explicit long-range electrostatics. PET-MAD's energies favour large dipoles more than r²SCAN's do, so it probably exaggerates differences between layers. The slab's free faces can set its gap. The melt's height is fixed by an assumed volume for each oxide, which the added thickness mostly repeats.", "note": "This is one small glass. Its step scatters from glass to glass by 0.6 to 1.2 V, depending on the layer, so only the mean of many is a prediction. A state's shares are as the DFT code divides it among the atoms, and another division would give other shares.", "zero_of_the_shifts": "The blank only adds HfO₂ to HfO₂, which should shift nothing, yet its vacuum step lies 0.26 ± 0.05 V from that of the stack with no layer, for an unknown cause. So the zero of these shifts is unsure by about that much, and those from the blank were mostly more negative than the measured ones. This layer's mean shift is negative from the blank and positive from the stack with no layer, so the calculation doesn't show which way it moves a threshold.", "threshold_shift_of_all_cells_V": {"mean": -0.006, "standard_error": 0.071, "cells": 124, "mean_from_the_stack_with_no_layer": 0.261}, "r2SCAN": {"vacuum_step_hafnia_less_silica_eV": -1.084, "slab_gap_eV": 3.58, "highest_filled_state_shares": {"O": 0.95, "Si": 0.0, "Hf": 0.05, "Sc": 0.0, "In": 0.0}, "lowest_empty_state_shares": {"O": 0.2, "Si": 0.01, "Hf": 0.0, "Sc": 0.78, "In": 0.0}, "threshold_shift_V": -0.919, "largest_force_left_eV_per_angstrom": 0.099, "dopants": {"In": {"effective_coordination_number": 4.4, "oxygen_bond_angstrom": 2.075, "share_of_its_oxygens_on_Si": 0.56, "share_of_its_oxygens_on_Hf": 0.33}, "Sc": {"effective_coordination_number": 4.68, "oxygen_bond_angstrom": 2.083, "share_of_its_oxygens_on_Si": 0.74, "share_of_its_oxygens_on_Hf": 0.3}}, "Si_O_Si_bridges": 39, "oxygens_on_one_Si": 18, "O_O_bonds": 0}, "structure_from_the_learned_potentials": {"cell_angstrom": [10.5, 10.5, 30.0], "elements": "O O Si O Si Si Si O O O O Si O O O O O O O Si O Si O Si O Si Si O O Si O Si O O O O O Si O O Si O Si Si O O Si O O O O Si Si O O O Si O Si O O O O O O O O Si O Si Si O Hf O O Hf O Hf O O Hf O Hf O O O O O Hf Hf O O Hf O O O O Hf O O Hf O O O O O O O Hf Hf O O O O Hf O Hf O Hf Hf O O Hf Hf Hf O O Hf O O Hf O Hf O O O O Hf O Hf O O O O O O O Sc In O O Sc O O Sc Sc O Sc O Sc O O In O", "tags": "01110001101101101001010101101101101111000100010111111011000110001001110122111111122221211221121121211211112212212122222112221121222221112211212111111111111111111111", "positions_angstrom": [[1.367, 3.552, 9.516], [0.751, 5.397, 11.465], [6.902, 4.896, 9.972], [4.505, 5.989, 12.876], [2.68, 0.043, 7.721], [1.785, 3.06, 8.02], [7.221, 2.867, 6.405], [4.529, 8.499, 13.603], [8.9, 10.085, 11.387], [1.906, 1.447, 7.953], [6.437, 9.547, 12.126], [3.739, 7.393, 12.653], [5.672, 4.278, 9.108], [10.04, 0.369, 15.563], [6.753, 6.562, 18.875], [3.459, 10.0, 9.067], [9.613, 3.83, 14.6], [0.466, 3.497, 7.095], [2.461, 7.602, 9.047], [8.05, 3.336, 14.614], [6.526, 1.433, 6.004], [0.377, 1.234, 16.688], [8.234, 2.994, 7.757], [7.375, 10.308, 11.01], [9.153, 5.465, 7.027], [6.845, 5.492, 16.187], [8.89, 9.758, 15.775], [6.089, 9.77, 7.238], [6.834, 1.336, 11.099], [6.865, 2.769, 11.823], [8.081, 5.749, 9.345], [10.474, 9.678, 11.305], [1.76, 3.152, 12.182], [5.876, 3.805, 6.618], [7.756, 2.292, 15.798], [8.702, 6.78, 13.649], [5.964, 5.776, 10.956], [1.765, 4.267, 10.956], [10.291, 7.312, 8.34], [7.688, 7.738, 7.815], [4.943, 3.433, 7.928], [5.244, 0.12, 14.564], [8.811, 6.591, 8.148], [9.366, 3.856, 6.875], [3.839, 0.305, 6.573], [3.712, 8.09, 11.199], [5.399, 0.698, 6.97], [3.355, 4.745, 10.882], [5.402, 5.281, 16.944], [7.862, 9.33, 14.529], [0.221, 8.44, 12.286], [2.317, 6.203, 14.867], [8.201, 7.715, 14.8], [5.242, 8.067, 9.028], [7.657, 3.761, 10.828], [7.66, 2.639, 13.207], [3.756, 8.474, 9.599], [8.5, 3.417, 5.485], [6.584, 8.789, 8.405], [5.368, 3.449, 12.074], [0.695, 5.954, 14.885], [1.533, 9.385, 7.424], [3.312, 3.668, 7.718], [7.314, 9.8, 9.454], [7.968, 10.295, 16.974], [0.505, 9.265, 9.817], [5.182, 1.82, 8.16], [5.178, 9.992, 13.058], [6.992, 4.579, 14.859], [4.771, 4.926, 11.673], [1.046, 8.33, 8.603], [0.708, 0.533, 11.711], [8.48, 9.602, 22.98], [4.982, 0.538, 24.508], [10.264, 6.481, 18.827], [1.548, 10.485, 19.094], [4.929, 9.302, 20.848], [5.092, 5.364, 19.246], [8.492, 9.339, 20.821], [5.032, 6.781, 20.719], [10.209, 2.761, 20.283], [10.227, 5.47, 22.699], [1.476, 4.351, 22.984], [3.23, 0.214, 22.696], [3.228, 5.462, 22.69], [1.47, 9.34, 20.839], [10.23, 0.219, 22.688], [4.556, 2.28, 16.352], [1.527, 5.401, 19.136], [6.73, 6.938, 24.081], [1.478, 0.536, 24.509], [4.967, 4.042, 20.851], [4.904, 10.454, 19.147], [1.475, 2.978, 24.459], [6.704, 9.302, 19.007], [2.836, 4.616, 14.743], [4.975, 2.98, 24.462], [8.455, 5.382, 19.171], [3.228, 2.936, 22.502], [6.795, 7.113, 15.595], [6.708, 2.624, 20.347], [8.477, 5.79, 24.515], [2.339, 1.616, 14.342], [1.489, 4.059, 20.723], [1.481, 6.827, 20.644], [1.349, 1.548, 20.408], [10.228, 8.193, 22.502], [6.729, 8.191, 22.498], [6.761, 7.918, 20.436], [10.23, 6.94, 24.087], [4.979, 5.788, 24.504], [3.316, 6.425, 18.924], [10.23, 2.943, 22.501], [8.563, 4.074, 20.829], [3.23, 6.935, 24.077], [3.229, 8.187, 22.493], [10.23, 1.686, 24.082], [6.731, 0.219, 22.691], [6.73, 1.684, 24.086], [3.269, 2.617, 20.349], [10.144, 4.005, 18.675], [8.48, 0.536, 24.508], [1.479, 9.601, 22.98], [3.229, 1.685, 24.087], [10.246, 7.938, 20.38], [5.017, 1.498, 20.615], [8.478, 8.232, 24.454], [3.247, 7.868, 20.423], [4.978, 8.23, 24.452], [8.481, 2.978, 24.456], [4.978, 4.347, 22.983], [6.73, 5.466, 22.692], [8.479, 4.353, 22.986], [3.337, 7.132, 15.732], [6.539, 1.294, 18.578], [8.515, 6.806, 20.65], [1.481, 8.23, 24.453], [4.98, 9.601, 22.98], [4.83, 9.968, 16.948], [8.43, 10.448, 19.023], [1.481, 5.789, 24.51], [8.529, 1.55, 20.289], [6.724, 2.94, 22.505], [3.17, 9.192, 18.917], [8.283, 5.323, 16.978], [3.466, 3.917, 18.786], [1.74, 0.35, 16.919], [1.242, 3.297, 14.211], [3.598, 4.097, 16.668], [10.213, 9.345, 18.897], [10.231, 1.252, 18.21], [4.916, 8.335, 15.762], [6.764, 4.041, 18.988], [1.69, 5.083, 17.124], [6.37, 1.174, 16.529], [10.305, 4.679, 16.507], [9.33, 8.167, 15.95], [3.463, 0.793, 15.806], [0.726, 2.742, 16.196], [0.087, 6.649, 12.893], [2.31, 7.026, 13.372], [4.192, 0.269, 12.08], [2.455, 1.172, 12.293], [3.269, 1.2, 18.875]]}, "structure_after_r2SCAN": {"cell_angstrom": [10.5, 10.5, 30.0], "elements": "O O Si O Si Si Si O O O O Si O O O O O O O Si O Si O Si O Si Si O O Si O Si O O O O O Si O O Si O Si Si O O Si O O O O Si Si O O O Si O Si O O O O O O O O Si O Si Si O Hf O O Hf O Hf O O Hf O Hf O O O O O Hf Hf O O Hf O O O O Hf O O Hf O O O O O O O Hf Hf O O O O Hf O Hf O Hf Hf O O Hf Hf Hf O O Hf O O Hf O Hf O O O O Hf O Hf O O O O O O O Sc In O O Sc O O Sc Sc O Sc O Sc O O In O", "tags": "01110001101101101001010101101101101111000100010111111011000110001001110122111111122221211221121121211211112212212122222112221121222221112211212111111111111111111111", "positions_angstrom": [[1.367, 3.552, 9.516], [0.869, 5.386, 11.502], [6.919, 4.875, 9.964], [4.512, 5.951, 12.848], [2.68, 0.043, 7.721], [1.785, 3.06, 8.02], [7.221, 2.867, 6.405], [4.665, 8.45, 13.541], [8.982, 10.176, 11.341], [1.906, 1.447, 7.953], [6.554, 9.48, 12.088], [3.796, 7.377, 12.638], [5.672, 4.278, 9.108], [10.244, 0.419, 15.456], [6.99, 6.563, 18.774], [3.459, 10.0, 9.067], [9.793, 3.87, 14.492], [0.466, 3.497, 7.095], [2.461, 7.602, 9.047], [8.229, 3.389, 14.542], [6.526, 1.433, 6.004], [0.569, 1.267, 16.601], [8.234, 2.994, 7.757], [7.446, 10.313, 10.994], [9.153, 5.465, 7.027], [7.053, 5.551, 16.099], [9.089, 9.811, 15.659], [6.089, 9.77, 7.238], [6.85, 1.315, 11.125], [6.92, 2.757, 11.819], [8.081, 5.749, 9.345], [10.535, 9.703, 11.312], [1.884, 3.118, 12.132], [5.876, 3.805, 6.618], [7.972, 2.382, 15.768], [8.816, 6.788, 13.6], [6.013, 5.755, 10.968], [1.841, 4.25, 10.938], [10.291, 7.312, 8.34], [7.688, 7.738, 7.815], [4.943, 3.433, 7.928], [5.354, 0.051, 14.494], [8.811, 6.591, 8.148], [9.366, 3.856, 6.875], [3.839, 0.305, 6.573], [3.719, 8.074, 11.189], [5.399, 0.698, 6.97], [3.427, 4.713, 10.813], [5.621, 5.313, 16.858], [8.041, 9.391, 14.432], [0.245, 8.46, 12.291], [2.431, 6.242, 14.906], [8.364, 7.778, 14.721], [5.242, 8.067, 9.028], [7.683, 3.725, 10.783], [7.763, 2.652, 13.176], [3.756, 8.474, 9.599], [8.5, 3.417, 5.485], [6.584, 8.789, 8.405], [5.42, 3.429, 12.078], [0.806, 6.02, 14.906], [1.533, 9.385, 7.424], [3.312, 3.668, 7.718], [7.314, 9.8, 9.454], [8.186, 10.334, 16.875], [0.505, 9.265, 9.817], [5.182, 1.82, 8.16], [5.286, 9.936, 12.986], [7.184, 4.648, 14.764], [4.81, 4.895, 11.656], [1.046, 8.33, 8.603], [0.838, 0.51, 11.738], [8.734, 9.559, 22.868], [5.236, 0.494, 24.396], [10.494, 6.487, 18.712], [1.8, 10.468, 18.987], [5.178, 9.271, 20.738], [5.33, 5.357, 19.151], [8.744, 9.317, 20.703], [5.278, 6.756, 20.621], [10.446, 2.744, 20.171], [10.482, 5.426, 22.587], [1.73, 4.307, 22.872], [3.484, 0.171, 22.584], [3.483, 5.418, 22.578], [1.72, 9.313, 20.723], [10.484, 0.176, 22.576], [4.789, 2.32, 16.245], [1.762, 5.399, 19.045], [6.984, 6.894, 23.969], [1.732, 0.493, 24.397], [5.206, 4.012, 20.733], [5.15, 10.449, 19.057], [1.73, 2.935, 24.347], [6.946, 9.308, 18.898], [2.952, 4.665, 14.675], [5.229, 2.936, 24.35], [8.689, 5.38, 19.083], [3.482, 2.892, 22.39], [6.974, 7.181, 15.54], [6.946, 2.613, 20.241], [8.731, 5.746, 24.403], [2.535, 1.649, 14.304], [1.737, 4.032, 20.614], [1.716, 6.807, 20.536], [1.581, 1.526, 20.285], [10.483, 8.149, 22.39], [6.983, 8.148, 22.386], [6.998, 7.91, 20.323], [10.484, 6.896, 23.975], [5.234, 5.745, 24.392], [3.557, 6.417, 18.831], [10.484, 2.9, 22.389], [8.814, 4.054, 20.72], [3.484, 6.891, 23.965], [3.484, 8.144, 22.382], [10.485, 1.643, 23.97], [6.985, 0.175, 22.579], [6.984, 1.641, 23.974], [3.505, 2.605, 20.231], [10.387, 4.017, 18.571], [8.735, 0.493, 24.396], [1.733, 9.558, 22.868], [3.484, 1.641, 23.975], [10.485, 7.926, 20.26], [5.253, 1.479, 20.515], [8.733, 8.188, 24.342], [3.491, 7.85, 20.315], [5.233, 8.186, 24.34], [8.736, 2.935, 24.344], [5.233, 4.303, 22.872], [6.984, 5.422, 22.58], [8.734, 4.31, 22.874], [3.512, 7.176, 15.699], [6.778, 1.312, 18.495], [8.756, 6.791, 20.552], [1.736, 8.187, 24.341], [5.235, 9.557, 22.868], [5.055, 10.022, 16.876], [8.676, 10.45, 18.924], [1.736, 5.745, 24.398], [8.768, 1.535, 20.201], [6.978, 2.896, 22.393], [3.418, 9.186, 18.811], [8.49, 5.369, 16.882], [3.688, 3.914, 18.667], [1.93, 0.381, 16.831], [1.4, 3.315, 14.144], [3.826, 4.133, 16.552], [10.46, 9.352, 18.781], [10.411, 1.28, 18.112], [5.098, 8.397, 15.676], [7.01, 4.04, 18.888], [1.92, 5.146, 17.016], [6.599, 1.229, 16.476], [10.501, 4.712, 16.448], [9.527, 8.226, 15.836], [3.674, 0.825, 15.764], [0.914, 2.778, 16.125], [0.208, 6.662, 12.903], [2.385, 7.087, 13.406], [4.299, 0.205, 12.006], [2.598, 1.159, 12.274], [3.513, 1.197, 18.756]]}, "run_times": ["melt and quench of 2 cells with the learned potential PET-MAD, 64 runs (164 atoms): 2,433 to 5,319 s each on 4 vCPUs (AMD EPYC, Intel Xeon).", "r²SCAN relaxation, 126 runs (164 atoms): 102 to 1,076 s each on 16 vCPUs (AMD EPYC, Intel Xeon).", "HSE06 single point, 4 runs (164 atoms): 652 to 1,494 s each on 16 vCPUs (AMD EPYC, Intel Xeon)."]}